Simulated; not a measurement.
{"formula": "Cs2PuF6", "space_group": "P-3m1", "property": "relaxed structure and formation energy", "method": {"name": "r²SCAN+U (U = 1 eV on Pu)", "program": "dft", "known_error": "On 18 oxides and halides of Np and Pu in our tests, each left out of the fit of its elements' energies, it missed measured formation enthalpies by 0.04 eV per atom on average, but, partly against estimated enthalpies, it put some halides 0.05 to 0.27 too low."}, "notes": ["A learned potential took the relaxation's first steps, and DFT finished it. No distortion of lower symmetry was looked for, except any that an order of spins or orbitals brings, so the crystal may be unstable against one.", "The values with spin–orbit coupling rest on a further run, with no atom moved and the spins started along c. All the others leave it out.", "The hull is built from a list of measured and predicted phases of these elements, in the same method. Most of those were relaxed by a learned potential and then loosely by DFT, which in a few left the potential's cell as it was.", "The energies of the metals with a U, and of O₂, F₂ and Cl₂, each have a shift that is fitted to measured formation enthalpies.", "The density takes Pu's mass number as 244.", "The formation energy is relative to bcc Cs, Pu's fitted energy and F₂'s fitted energy.", "Our list of phases has no other structure of this formula, so none was compared.", "The moments on plutonium are the spins alone, without the orbital moment, which opposes the spin and is usually as large or larger. The real moments on plutonium, and their order, may be quite different, or they may vanish.", "Plutonium has no stable isotope, so this crystal is radioactive.", "The formation energy isn't corrected for spin–orbit coupling.", "In our tests on NpO₂ and PuO₂, the gap in r²SCAN+U was 0.9 to 1.4 eV too narrow (against the measured gaps in McCleskey et al., J. Appl. Phys. 113, 013515, 2013).", "With spin–orbit coupling a gap in r²SCAN+U is usually too narrow, so it needn't be nearer the real one than the gap without.", "r²SCAN+U can choose the wrong magnetic order, or give one to a crystal that really has none."], "caution": "Some of these results are doubtful; see the notes after them.", "structure": {"cell": {"a": 6.622, "c": 4.917}, "sites": [["Cs", "2d", "1/3", "2/3", 0.2955], ["Pu", "1a", 0, 0, 0], ["F", "6i", 0.1602, 0.8398, 0.7685]], "relaxed_in": "r²SCAN+U (U = 1 eV on Pu)", "before_relaxation": {"source": "a calculated one, made by putting other elements into a structure from the Materials Project or the Crystallography Open Database and relaxing it with the learned potential PET-OMat", "space_group": "P-3m1", "cell": {"a": 6.639, "c": 5.258}, "sites": [["Cs", "2d", "1/3", "2/3", 0.3184], ["Pu", "1a", 0, 0, 0], ["F", "6i", 0.1571, 0.8429, 0.7747]]}}, "values": {"formation_energy_eV_per_atom": -3.548, "energy_above_hull_meV_per_atom": 0, "band_gap_eV": 2.23, "gap_is_direct": false, "least_direct_gap_eV": 2.26, "density_g_per_cm3": 5.55, "volume_Å3_per_atom": 20.75, "magnetic_order": "ferromagnetic", "kind_of_order_is_decided_in_this_method": false, "net_moment_μB_per_formula_unit": 4.0, "band_gap_with_spin_orbit_eV": 2.02, "dimensions_of_bonding": 3, "is_polar": false, "nearest_neighbours_Å": {"Pu–F": 2.16, "Cs–F": 3.06}, "neighbours": {"Cs": "12 F (3 at 3.06, 3 at 3.26 and 6 at 3.33 Å) [CsF₁₂ anticuboctahedron]", "Pu": "6 F at 2.16 Å [PuF₆ octahedron, angles 85 to 95°]", "F": "1 Pu at 2.16 Å and 4 Cs (1 at 3.06, 1 at 3.26 and 2 at 3.33 Å)"}, "lowest_mixture_of_other_formulas": [{"formula": "Cs3PuF7", "space_group": "Cm", "share_of_atoms": 0.764, "formation_energy_eV_per_atom": -3.447, "structure_is_by_analogy": true}, {"formula": "CsPu3F13", "space_group": "Pmc2_1", "share_of_atoms": 0.236, "formation_energy_eV_per_atom": -3.842, "structure_is_by_analogy": true}], "energy_above_that_mixture_meV_per_atom": -8}, "notes_on_the_results": {"notes": ["The lowest orders that were compared lie within 1 meV per magnetic atom of each other, so in this method the crystal would order only below about 10 K, if at all, unless other pairs of spins couple more strongly.", "The relaxed crystal is itself among the listed phases, one from OQMD.", "The magnetic order is undecided, since the lowest states are too close to rank with confidence.", "An order of the f orbitals strains the crystal by up to 0.5% and shifts atoms by up to 0.04 Å, which is averaged out in the structure that is given.", "Occupations of the f shells' natural orbitals, out of 1 for each spin, with U = 1 eV on Pu: Pu, majority 0.99 × 4, 0.14, 0.13, 0.08 and minority 0.11, 0.10, 0.09, 0.04 × 3, 0.00. These 5f orbitals are found without spin–orbit coupling, which would mix them, so the real states are combinations of them.", "The electrons with a U may settle in several states, and this is the lowest that a search found in this cell. The orbitals with a U have less symmetry than the starting structure, and the atoms were free to follow.", "The band gap is indirect, from Γ to L. Both edges of the gap belong to the majority spin. The least direct gap within one spin lies at A."]}, "run_times": {"relaxation_and_ground_state": ["r²SCAN+U single point, 13 runs (spin-polarised): from 17 s (9 atoms, 30 k-points, light settings) to 76 s (18 atoms, 16 k-points, light settings) on 4 vCPUs (Intel Xeon), summing to 9.0 min.", "r²SCAN+U single point, 3 runs (18 atoms, spin-polarised): from 13 s (24 k-points, light settings) to 52 s (96 k-points) on 16 vCPUs (Intel Xeon), summing to 80 s.", "r²SCAN+U search for the lowest filling of the orbitals, 3 runs (9 atoms, 18 k-points, spin-polarised, light settings): 20 s to 2.3 min each on 4 vCPUs (Intel Xeon), summing to 3.4 min.", "r²SCAN+U relaxation (9 atoms, 60 k-points, spin-polarised, 9 steps): 3.4 min on 4 vCPUs (Intel Xeon).", "r²SCAN+U relaxation, 3 runs (9 atoms, spin-polarised): from 27 s (48 k-points, 3 steps) to 59 s (48 k-points, 9 steps) on 16 vCPUs (Intel Xeon), summing to 2.2 min.", "r²SCAN+U single point with band energies, 2 runs (9 atoms, 192 k-points, spin-polarised): 27 s (bands at 51 k-points) and 30 s (bands at 112 k-points) on 16 vCPUs (Intel Xeon).", "r²SCAN+U single point with band energies (9 atoms, 32 k-points, bands at 15 k-points, spin-polarised): 30 s on 4 vCPUs (Intel Xeon).", "r²SCAN+U+SOC single point with band energies, 2 runs (9 atoms, 32 k-points): 54 s (bands at 15 k-points) and 2.6 min (with a search for the band edges over many further k-points) on 16 vCPUs (Intel Xeon).", "Together these used 3.2 vCPU-hours."]}}